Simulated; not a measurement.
{"material": "Ru(0001) on HfO₂(001) (tetragonal zirconia structure)", "family": "metal films on oxides and halides", "design": {"metal": "Ru(0001)", "substrate": "t-HfO2(001)"}, "interface": "Ru(0001) on HfO₂(001) (tetragonal zirconia structure)", "metal_structure": "hcp", "model": "A clean film on a clean face, at 0 K. It is strained to a common cell with at least six of its atoms to a layer, and never to a smaller one or a multiple of that, even where the two lattices match, so it usually meets the face at many different sites. The work of adhesion is the work to part them, or twice the metal's surface energy if that is less. The contact angle follows from it by the Young–Dupré equation.", "method": "r²SCAN+rVV10 with PAW at 450 eV, in the DFT code. The learned potential PET-MAD searched for the face's reconstruction and the film's placing, and DFT relaxed the lowest that it found, with the ceramic's lower half held and the film's outer layers rigid. There is no dipole correction. Each material's crystal and surface energy, and an insulator's band edges, were calculated once beforehand, and aren't among this design's timed runs.", "check_against_measurements": {"summary": "The work of adhesion was compared with published wetting, mostly read at second hand (Harding 1970, Ogino 1973, Li 1992, Gladkikh 2015, and others). Nearly all is of liquid drops, whose works were divided by 0.78, the median ratio of the liquids' measured tensions to the calculated surface energies. On 46 pairs, changes were 0.73 J/m² off, against 0.84 for predicting none, but changes of substrate alone were no better than predicting none, and Fe, Co and Ni on silica came out about 1 J/m² too low. So the least change is supported only for a change of metal. A single contact angle, fitted to all pairs, does better, at 0.60. Pairs that reacted in the laboratory were left out, though some are allowed here, such as Ti on MgO. The angle was not scored, and the height and the barrier are unchecked. Three pairs that were found later, on Y₂O₃ and BaTiO₃, were missed by 0.4 to 0.6 J/m², and leave those figures nearly as they are. Only 16 of the listed crystals were compared, so the rest are unchecked, as are films of Sb, Bi and compounds.", "properties": {"work of adhesion": {"bar": "missed, with an error in a change of 0.73 J/m² where at most 0.45 was allowed, and 73% of signs right where 80% were needed", "least_change_taken_as_resolved": "0.8 J/m²"}}, "failed": {"a work of adhesion's change between two substrates": "an error in a change of 0.68 J/m², against a bar of 0.45 and 0.60 for predicting no change"}}, "work_of_adhesion_J_per_m2": 1.56, "work_to_part_J_per_m2": 1.56, "work_to_part_before_sides_relax_J_per_m2": 2.09, "work_to_part_by_PET_MAD_J_per_m2": 0.97, "contact_angle_degrees": 121, "metal_surface_energy_J_per_m2": 3.24, "ceramic_surface_energy_mean_of_both_faces_J_per_m2": 1.74, "first_layer_above_highest_ceramic_atom_angstrom": 1.81, "first_layer_to_nearest_ceramic_atom": {"Ru–O": {"least_angstrom": 2.05, "mean_angstrom": 2.45}, "Ru–Hf": {"least_angstrom": 2.89, "mean_angstrom": 3.2}}, "in_the_top_angstrom_of_a_cell_of_the_bare_face": "1 O and 1 Hf", "area_angstrom2": 76.4, "film_principal_strains": [0.0409, -0.0279], "angle_as_laid_between_film_shortest_in_plane_bond_and_face_shortest_repeat_degrees": 0.0, "k_mesh": [4, 3, 1], "electron_barrier_with_HSE06_edges_eV": 2.23, "ceramic_HSE06_gap_on_its_mesh_eV": 6.36, "barrier_range_over_the_middle_atoms_eV": 0.38, "barrier_definition": "The bulk's HSE06 conduction edge, lined up on the electrostatic potential at the slab's middle atoms, less the slab's r²SCAN+rVV10 Fermi level. The range is the span of those atoms' line-ups. That span is between single sites of a thin, relaxed slab, and isn't the mean's error. In 173 test designs the innermost atoms alone moved the mean by at most about 0.25 eV.", "bulk_HSE06_and_r2SCAN_edges_seconds_on_16_CPUs": 11, "structure_relaxed_by_PET_MAD": {"cell_angstrom": [[3.569, 7.137, 0.0], [-7.137, 7.137, 0.0], [0.0, 0.0, 29.146]], "elements": ["O", "O", "O", "O", "O", "O", "Hf", "Hf", "Hf", "Hf", "Hf", "Hf", "O", "O", "O", "O", "O", "O", "O", "O", "O", "O", "O", "O", "Hf", "Hf", "Hf", "Hf", "Hf", "Hf", "O", "O", "O", "O", "O", "O", "O", "O", "O", "O", "O", "O", "Hf", "Hf", "Hf", "Hf", "Hf", "Hf", "O", "O", "O", "O", "O", "O", "O", "O", "O", "O", "O", "O", "Hf", "Hf", "Hf", "Hf", "Hf", "Hf", "O", "O", "O", "O", "O", "O", "Ru", "Ru", "Ru", "Ru", "Ru", "Ru", "Ru", "Ru", "Ru", "Ru", "Ru", "Ru", "Ru", "Ru", "Ru", "Ru", "Ru", "Ru", "Ru", "Ru", "Ru", "Ru", "Ru", "Ru", "Ru", "Ru", "Ru", "Ru", "Ru", "Ru", "Ru", "Ru", "Ru", "Ru", "Ru", "Ru", "Ru", "Ru", "Ru", "Ru", "Ru", "Ru", "Ru", "Ru", "Ru", "Ru", "Ru", "Ru"], "positions_angstrom": [[-1.844, 3.571, 5.5], [-1.844, 7.14, 5.5], [-1.844, 10.708, 5.5], [-5.413, 7.14, 5.5], [1.724, 3.571, 5.5], [1.724, 7.14, 5.5], [-0.062, 10.708, 6.44], [-3.631, 7.139, 6.44], [-3.631, 10.708, 6.44], [3.506, 7.139, 6.44], [-0.062, 3.571, 6.44], [-0.062, 7.139, 6.44], [-3.628, 5.355, 7.374], [-3.628, 8.924, 7.374], [-3.628, 12.492, 7.374], [-0.059, 1.786, 7.374], [-0.059, 5.355, 7.374], [-0.059, 8.924, 7.374], [-1.828, 3.57, 8.092], [-1.828, 7.139, 8.092], [-1.828, 10.708, 8.092], [-5.396, 7.139, 8.092], [1.741, 3.57, 8.092], [1.741, 7.139, 8.092], [-1.78, 5.355, 9.068], [-1.78, 8.923, 9.068], [-5.349, 5.355, 9.068], [-5.349, 8.923, 9.068], [1.788, 5.355, 9.068], [-1.78, 1.786, 9.068], [-3.569, 5.353, 10.091], [-3.569, 8.922, 10.091], [-3.569, 12.49, 10.091], [0.0, 1.784, 10.091], [-0.0, 5.353, 10.091], [-0.0, 8.922, 10.091], [-1.786, 3.554, 10.732], [-1.801, 7.143, 10.74], [-1.781, 10.694, 10.766], [-5.364, 7.118, 10.722], [1.779, 3.586, 10.74], [1.783, 7.131, 10.685], [-3.546, 3.528, 11.684], [-3.581, 7.114, 11.703], [-3.565, 10.67, 11.676], [-7.139, 7.072, 11.676], [0.006, 3.557, 11.687], [0.015, 7.141, 11.652], [-3.634, 5.293, 12.697], [-3.874, 8.928, 12.654], [-3.633, 12.422, 12.71], [-0.118, 1.747, 12.666], [-0.162, 5.368, 12.675], [-0.166, 8.908, 12.723], [-1.898, 3.538, 13.448], [-2.055, 7.176, 13.423], [-1.99, 10.638, 13.601], [-5.49, 7.051, 13.387], [1.502, 3.579, 13.48], [1.658, 7.102, 13.28], [-2.082, 5.362, 14.303], [-1.747, 8.855, 14.482], [-2.107, 12.472, 14.419], [-5.381, 8.87, 14.267], [1.439, 5.386, 14.323], [1.83, 8.858, 14.268], [-3.803, 5.492, 15.324], [-3.675, 8.661, 15.258], [-3.93, 12.771, 15.253], [-0.012, 1.427, 15.21], [-0.306, 5.727, 15.205], [0.12, 8.574, 15.271], [-2.289, 17.893, 17.336], [-0.761, 15.539, 17.256], [0.66, 13.098, 17.262], [-4.982, 17.883, 17.334], [-3.502, 15.554, 17.266], [-1.988, 13.175, 17.362], [-0.522, 10.735, 17.331], [-6.237, 15.563, 17.229], [-4.589, 13.052, 17.232], [-3.141, 10.765, 17.332], [1.838, 15.544, 17.372], [-3.775, 20.193, 17.259], [-3.642, 18.722, 19.378], [-2.152, 16.297, 19.347], [-0.646, 13.971, 19.368], [0.822, 11.584, 19.375], [-4.828, 16.296, 19.34], [-3.367, 13.971, 19.334], [-1.846, 11.569, 19.392], [-0.358, 9.189, 19.37], [-6.016, 13.94, 19.289], [-0.97, 18.717, 19.372], [0.501, 16.344, 19.377], [2.04, 13.902, 19.345], [-2.274, 17.9, 21.518], [-0.787, 15.521, 21.518], [0.7, 13.142, 21.518], [-4.951, 17.9, 21.518], [-3.464, 15.521, 21.518], [-1.977, 13.142, 21.518], [-0.49, 10.763, 21.518], [-6.14, 15.521, 21.518], [-4.653, 13.142, 21.518], [-3.166, 10.763, 21.518], [1.889, 15.521, 21.518], [-3.761, 20.279, 21.518], [-3.662, 18.693, 23.646], [-2.175, 16.314, 23.646], [-0.688, 13.935, 23.646], [0.799, 11.556, 23.646], [-4.852, 16.314, 23.646], [-3.365, 13.935, 23.646], [-1.878, 11.556, 23.646], [-0.391, 9.177, 23.646], [-6.041, 13.935, 23.646], [-0.986, 18.693, 23.646], [0.501, 16.314, 23.646], [1.988, 13.935, 23.646]]}, "structure_relaxed_by_DFT": {"cell_angstrom": [[3.569, 7.137, 0.0], [-7.137, 7.137, 0.0], [0.0, 0.0, 29.146]], "elements": ["O", "O", "O", "O", "O", "O", "Hf", "Hf", "Hf", "Hf", "Hf", "Hf", "O", "O", "O", "O", "O", "O", "O", "O", "O", "O", "O", "O", "Hf", "Hf", "Hf", "Hf", "Hf", "Hf", "O", "O", "O", "O", "O", "O", "O", "O", "O", "O", "O", "O", "Hf", "Hf", "Hf", "Hf", "Hf", "Hf", "O", "O", "O", "O", "O", "O", "O", "O", "O", "O", "O", "O", "Hf", "Hf", "Hf", "Hf", "Hf", "Hf", "O", "O", "O", "O", "O", "O", "Ru", "Ru", "Ru", "Ru", "Ru", "Ru", "Ru", "Ru", "Ru", "Ru", "Ru", "Ru", "Ru", "Ru", "Ru", "Ru", "Ru", "Ru", "Ru", "Ru", "Ru", "Ru", "Ru", "Ru", "Ru", "Ru", "Ru", "Ru", "Ru", "Ru", "Ru", "Ru", "Ru", "Ru", "Ru", "Ru", "Ru", "Ru", "Ru", "Ru", "Ru", "Ru", "Ru", "Ru", "Ru", "Ru", "Ru", "Ru"], "positions_angstrom": [[-1.844, 3.571, 5.5], [-1.844, 7.14, 5.5], [-1.844, 10.708, 5.5], [-5.413, 7.14, 5.5], [1.724, 3.571, 5.5], [1.724, 7.14, 5.5], [-0.062, 10.708, 6.44], [-3.631, 7.139, 6.44], [-3.631, 10.708, 6.44], [3.506, 7.139, 6.44], [-0.062, 3.571, 6.44], [-0.062, 7.139, 6.44], [-3.628, 5.355, 7.374], [-3.628, 8.924, 7.374], [-3.628, 12.492, 7.374], [-0.059, 1.786, 7.374], [-0.059, 5.355, 7.374], [-0.059, 8.924, 7.374], [-1.828, 3.57, 8.092], [-1.828, 7.139, 8.092], [-1.828, 10.708, 8.092], [-5.396, 7.139, 8.092], [1.741, 3.57, 8.092], [1.741, 7.139, 8.092], [-1.78, 5.355, 9.068], [-1.78, 8.923, 9.068], [-5.349, 5.355, 9.068], [-5.349, 8.923, 9.068], [1.788, 5.355, 9.068], [-1.78, 1.786, 9.068], [-3.569, 5.353, 10.091], [-3.569, 8.922, 10.091], [-3.569, 12.49, 10.091], [0.0, 1.784, 10.091], [0.0, 5.353, 10.091], [0.0, 8.922, 10.091], [-1.792, 3.555, 10.706], [-1.783, 7.134, 10.695], [-1.782, 10.696, 10.718], [-5.366, 7.145, 10.681], [1.792, 3.575, 10.691], [1.78, 7.129, 10.701], [-3.561, 3.519, 11.706], [-3.575, 7.137, 11.69], [-3.561, 10.717, 11.688], [-7.133, 7.153, 11.713], [0.011, 3.572, 11.656], [-0.001, 7.092, 11.706], [-3.726, 5.318, 12.625], [-3.549, 8.95, 12.643], [-3.55, 12.487, 12.712], [-0.033, 1.829, 12.671], [-0.165, 5.306, 12.657], [-0.076, 8.871, 12.709], [-1.934, 3.529, 13.412], [-1.922, 7.075, 13.335], [-1.837, 10.674, 13.451], [-5.392, 7.192, 13.283], [1.736, 3.624, 13.363], [1.749, 7.096, 13.313], [-1.692, 5.308, 14.341], [-1.987, 8.843, 14.277], [-1.704, 12.532, 14.187], [-5.578, 8.976, 14.306], [1.895, 5.358, 14.388], [1.597, 8.874, 14.33], [-3.536, 5.538, 15.185], [-3.8, 8.578, 15.111], [-3.403, 12.714, 15.322], [-0.159, 1.246, 15.108], [0.069, 5.876, 15.085], [-0.196, 8.668, 15.316], [-2.18, 17.909, 17.108], [-0.655, 15.552, 17.11], [0.768, 13.124, 17.114], [-4.859, 17.915, 17.114], [-3.412, 15.564, 17.134], [-1.921, 13.217, 17.192], [-0.368, 10.778, 17.166], [-6.098, 15.594, 17.132], [-4.51, 13.086, 17.142], [-3.056, 10.792, 17.15], [2.027, 15.552, 17.127], [-3.63, 20.242, 17.126], [-3.524, 18.726, 19.204], [-2.042, 16.366, 19.181], [-0.549, 13.986, 19.172], [0.955, 11.592, 19.188], [-4.724, 16.368, 19.181], [-3.236, 13.991, 19.215], [-1.738, 11.604, 19.195], [-0.267, 9.234, 19.213], [-5.898, 13.971, 19.169], [-0.868, 18.728, 19.205], [0.637, 16.353, 19.158], [2.119, 13.975, 19.176], [-2.164, 17.938, 21.302], [-0.678, 15.559, 21.302], [0.809, 13.18, 21.302], [-4.841, 17.938, 21.302], [-3.354, 15.559, 21.302], [-1.867, 13.18, 21.302], [-0.38, 10.801, 21.302], [-6.03, 15.559, 21.302], [-4.544, 13.18, 21.302], [-3.057, 10.801, 21.302], [1.999, 15.559, 21.302], [-3.651, 20.317, 21.302], [-3.552, 18.731, 23.429], [-2.065, 16.352, 23.429], [-0.578, 13.973, 23.429], [0.908, 11.594, 23.429], [-4.742, 16.352, 23.429], [-3.255, 13.973, 23.429], [-1.768, 11.594, 23.429], [-0.281, 9.215, 23.429], [-5.931, 13.973, 23.429], [-0.876, 18.731, 23.429], [0.611, 16.352, 23.429], [2.098, 13.973, 23.429]]}, "run_times": ["search of a film's placings with PET-MAD (120 atoms): 88 s on 16 vCPUs (AMD EPYC).", "r²SCAN+rVV10 relaxation of a slab, 5 runs (48 to 120 atoms): 45 to 1,691 s each on 16 vCPUs (AMD EPYC).", "r²SCAN+rVV10 levels of a slab (120 atoms): 99 s on 16 vCPUs (AMD EPYC)."]}